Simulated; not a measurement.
{"formula": "LaZn2Al", "space_group": "Amm2", "property": "Bader charges", "method": {"name": "r²SCAN, with Bader's analysis of the density", "program": "our DFT code", "known_error": "In our tests on over 100 crystals, our DFT code's and VASP's mean charges of an element differed by 0.01 e in the median, and by about 0.3 e at most, in perchlorates, where our DFT code's match a calculation with all the electrons."}, "notes": ["Sites are numbered by element in the order of the structure's list, and are given only where an element's atoms differ by 0.05 e or more.", "A Bader charge is not an oxidation state: in a salt it's usually smaller, and in an alloy it also counts how the atoms share the space.", "Our own script averages the atoms' charges, and gives any maximum of the density on a bond between two like atoms of a non-metal or metalloid to those atoms.", "Electrons between the atoms, as in an electride, count as an atom's unless the density has a maximum there."], "structure": {"cell": {"a": 6.704, "b": 4.669, "c": 10.553}, "sites": [["La", "2a", 0, 0, 0], ["La", "2b", 0.5, 0, 0.2034], ["Zn", "2a", 0, 0, 0.3011], ["Zn", "2b", 0.5, 0, 0.899], ["Zn", "4c", 0.3127, 0, 0.4817], ["Al", "4c", 0.1941, 0, 0.7184]], "relaxed_in": "r²SCAN", "starting_structure": "a calculated one from the Alexandria database"}, "values": {"mean_charges_e": {"La": 1.28, "Zn": -0.6, "Al": -0.07}, "charges_of_unlike_sites_e": {"La1": 1.32, "La2": 1.23, "Zn1": -0.72, "Zn2": -0.62, "Zn3": -0.53}, "mean_basin_volumes_Å3": {"La": 23.0, "Zn": 20.2, "Al": 19.2}}, "ground_state": {"method": "r²SCAN", "program": "our DFT code", "energy_above_hull_meV_per_atom": 73, "magnetic_order": "none"}, "notes_on_the_results": {"notes": ["The remaining notes are on the crystal's structure and ground state.", "Another structure of this formula, one from Alexandria in space group Cmcm, lies 36 meV per atom below the crystal."]}, "run_times": {"this_property": ["Our DFT code, r²SCAN single point with Bader charges (8 atoms, 576 k-points): 68 s on 4 vCPUs (Intel Xeon)."]}}